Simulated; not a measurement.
{"property": "migration barrier, by several methods", "host": "MgO", "host_structure": "rock-salt", "defect": "interstitial Ni", "charge": 2, "unpaired_electrons": 2, "definition": "The highest point of the lowest path that was found on which the guest can travel without end in at least one direction, counted from the defect's lowest form (a form is a relaxed local minimum), at a fixed charge and spin. As for diffusion in equilibrium, the path needn't pass through that form, though a guest that starts there has to get out of it first. The guest may take a host atom's site while that atom stays beside it (within 3.3 Å for the lowest form, unless the path has a lower one, and about 4.7 Å on the way, or 0.3 Å more in the larger cell). It leaves out the energy to form the defect, and any trapping at others. That path is r²SCAN's, for travel in all three dimensions. A rough first look in r²SCAN tried the charges +2, +1 and 0. This one was taken as the lowest of those over part of the gap. It needn't be the stable one at a given Fermi level.", "in_every_method": "The structures are r²SCAN's, in fixed supercells on the host's r²SCAN lattice, and the other methods' values are at those. A method shares the doubts of those that it builds on. There is no zero-point, thermal or spin–orbit term, and the two functionals have no added dispersion term. The number of unpaired electrons is held. A charged cell has a uniform background, and no correction, which would nearly cancel in a barrier.", "check_against_measurements": "The only measured barriers of interstitials in oxides were of H, Li and He in TiO₂, SnO₂ and In₂O₃. The methods agreed far better with each other than with those. The search can miss a lower form or path, which no later method would mend, and a measured barrier can include trapping or be along a harder direction.", "methods": [{"method": "r²SCAN", "program": "dft", "how": "Plane-wave PAW DFT, on the host's r²SCAN lattice, with the supercell fixed and all atoms free. Forms were relaxed from many starts and joined by climbing-image elastic bands, in r²SCAN at 420 eV, in 128 sites with one mean-value k-point. The search then went on from its low forms and hops in 250 sites with the Γ point. In all it took 71 relaxations and 50 bands in r²SCAN. r²SCAN's barrier is from single points on the deciding structures, at 520 eV with one mean-value k-point. Those runs were made earlier, and aren't among the times below.", "known_error": "It missed 5 measured barriers in oxides by 0.42 eV on average (at worst 1.16 too low).", "barrier_eV": 0.32}, {"method": "HSE06", "program": "dft", "how": "r²SCAN's value, plus the change from r²SCAN to HSE06 in self-consistent single points, in 128 sites at 520 eV with one mean-value k-point.", "known_error": "It missed 5 measured barriers in oxides by 0.44 eV on average (at worst 1.17 too low).", "barrier_eV": 0.29}, {"method": "RPA+ on r²SCAN's orbitals", "program": "dft", "how": "r²SCAN's value, plus the change from r²SCAN to exact exchange with random-phase correlation and a local short-range correction, evaluated once on r²SCAN's orbitals. That is for the whole cell of 128 sites at 500 eV, without the cores' correlation, at the one k-point (½, ½, 0).", "known_error": "It missed 5 measured barriers in oxides by 0.47 eV on average (at worst 1.16 too low). Another k-point moved its change by up to 0.24 eV in a test with a small gap, and by 0.03 or less in four others.", "barrier_eV": 0.36, "each_run_with_its_scf": ["61.0 minutes on 60 vCPUs, with 52 GiB", "55.2 minutes on 60 vCPUs, with 52 GiB"]}, {"method": "RPA+ on HSE06's orbitals", "program": "dft", "how": "HSE06's value, plus the change from HSE06 to exact exchange with random-phase correlation and a local short-range correction, evaluated once on HSE06's orbitals. That is for the whole cell of 128 sites at 500 eV, without the cores' correlation, at the one k-point (½, ½, 0).", "known_error": "It missed 5 measured barriers in oxides by 0.47 eV on average (at worst 1.16 too low). Other k-points moved its change by up to 0.05 eV in five hops in Si and Ge.", "barrier_eV": 0.33, "each_run_with_its_scf": ["76.6 minutes on 60 vCPUs, with 66 GiB", "79.2 minutes on 60 vCPUs, with 66 GiB"]}, {"method": "CCSD(T) embedded in RPA+", "program": "dft", "how": "The value in RPA+ on HSE06's orbitals, plus the change when coupled cluster with singles, doubles and perturbative triples replaces it for 48 electrons on and around 1 Ni and 4 O, in the same cell and at the same k-point. It keeps about 8 to 11 virtual natural orbitals for each occupied one, with an MP2 correction for more. The rest of the crystal stays in RPA+.", "known_error": "It missed 5 measured barriers in oxides by 0.46 eV on average (at worst 1.13 too low). A larger region or more virtual orbitals moved it by up to 0.03 eV in five simple closed-shell hops.", "barrier_eV": 0.35, "each_run_with_its_scf_and_rpa": ["138.1 minutes on 60 vCPUs, with 66 GiB", "154.6 minutes on 60 vCPUs, with 66 GiB"]}], "warnings_in_those_runs": {"correlation_precision": "With these settings, the correlated method runs partly below double precision."}, "structures": {"about": "r²SCAN's places in the smaller cell, in Å, of the atoms near the change, at the minimum and then at the saddle, where like atoms are paired by nearness. The saddle needn't lie beside the minimum, so the arrows needn't show a single hop, and an atom's periodic image may be nearer to the guest than the place that is shown. A star marks CCSD(T)'s region.", "unit_cell_ang": [[4.204, 0.0, 0.0], [0.0, 4.204, 0.0], [0.0, 0.0, 4.204]], "supercell_ang": [[0.0, 8.409, 8.409], [8.409, 0.0, 8.409], [8.409, 8.409, 0.0]], "atoms": ["Ni* 0.00 0.00 0.00 → 0.86 0.16 -0.16", "O* 0.97 -1.03 1.04 → 0.86 -1.11 1.12", "O* 0.82 1.23 -1.22 → 0.86 1.44 -1.43", "O* -1.23 -0.86 -1.21 → -1.01 -0.85 -1.17", "O* -1.23 1.21 0.86 → -1.01 1.18 0.86", "Mg 1.10 -1.14 -1.54 → 0.86 -1.35 -1.67", "Mg 1.09 1.55 1.14 → 0.86 1.68 1.36", "Mg -1.55 -1.12 1.13 → -1.23 -0.97 0.97", "O 2.99 -0.90 -1.22 → 2.73 -0.85 -1.17", "O 2.99 1.22 0.90 → 2.73 1.18 0.86", "Mg -1.38 1.36 -1.35 → -1.23 1.29 -1.28", "Mg 2.99 1.22 -1.21 → 2.95 1.29 -1.28", "Mg 3.03 -0.91 0.92 → 2.95 -0.97 0.97"]}, "run_times": ["r²SCAN single point, in the DFT code, 2 runs (129 atoms): 21 to 38 s each on 16 vCPUs (AMD EPYC).", "HSE06 single point, in the DFT code, 2 runs (129 atoms): 226 to 257 s each on 16 vCPUs (AMD EPYC).", "RPA+ single point on r²SCAN's orbitals, in the DFT code, 2 runs (129 atoms): 3,315 to 3,658 s each on 60 vCPUs (Intel Xeon).", "RPA+ single point on HSE06's orbitals, in the DFT code, 2 runs (129 atoms): 4,599 to 4,751 s each on 60 vCPUs (Intel Xeon).", "CCSD(T) within RPA+ single point on HSE06's orbitals, in the DFT code, 2 runs (129 atoms): 8,289 to 9,275 s each on 60 vCPUs (Intel Xeon)."]}